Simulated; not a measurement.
{"formula": "Ba4Ag2In", "space_group": "R-3m", "property": "magnetic moments under pressure", "method": {"name": "r²SCAN, from cells of slightly less and more volume with the shape and atoms relaxed, at 0 K", "program": "dft", "known_error": "In our tests of r²SCAN on three strongly magnetic metals, the net moment's fall with pressure was within 12% of the measured one in two of them, but three times too small in YFe₂, and in 29 crystals whose d ln m/d ln V was 1 or more, another meta-GGA found no magnetic order in half, and typically differed by a factor of two in the rest."}, "caution": "The crystal's structure or ground state is in some doubt; see the notes after the results.", "structure": {"cell": {"a": 5.881, "c": 28.422}, "sites": [["Ba", "6c", 0, 0, 0.1241], ["Ba", "6c", 0, 0, 0.3751], ["Ag", "6c", 0, 0, 0.2505], ["In", "3a", 0, 0, 0]], "relaxed_in": "r²SCAN", "starting_structure": "a calculated one from the Alexandria database"}, "values": {"log_moment_slope_with_log_volume": 0.59, "hydrostatic_bulk_modulus_GPa": 18.8}, "ground_state": {"method": "r²SCAN", "program": "dft", "energy_above_hull_meV_per_atom": 52, "magnetic_order": "ferromagnetic", "kind_of_order_is_decided_in_this_method": false}, "notes_on_the_results": {"notes": ["With 2% less and more volume (steps of 0.02 in ln V), and the shape and atoms relaxed, in the same magnetic order, the pressure changes by +0.39 and −0.36 GPa, which is a bulk modulus of 18.8 GPa. Each 1% of volume changes a by 0.32% and c by 0.35%.", "The integral of the spin density's size, which is 0.07 μB per atom, changes by −0.99% when squeezed and by +1.36% when stretched, so d ln m/d ln V is 0.59. The net moment changes by −0.004 and +0.006 μB per formula unit.", "The remaining notes are on the crystal's structure and ground state.", "DFT often gives a metal weak moments that the real one lacks, so this one's may not be real."]}, "run_times": {"this_property": ["r²SCAN relaxation in a fixed cell, 5 runs (7 atoms, 338 k-points, spin-polarised): from 16 s (1 step) to 34 s (4 steps) on 16 vCPUs (AMD EPYC), summing to 2.0 min."]}}